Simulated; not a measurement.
{"formula": "Pr3Mn4Sn4", "space_group": "Immm", "property": "magnetic moments under pressure", "method": {"name": "r²SCAN, from cells of slightly less and more volume with the shape and atoms relaxed, at 0 K", "program": "our DFT code", "known_error": "In our tests of r²SCAN on three strongly magnetic metals, the net moment's fall with pressure was within 12% of the measured one in two of them, but three times too small in YFe₂, and in 29 crystals whose d ln m/d ln V was 1 or more, another meta-GGA found no magnetic order in half, and typically differed by a factor of two in the rest; none of those tests used our PAW files with 4f in the core."}, "notes": ["r²SCAN can give V, Cr or Mn moments that are too large, or that the real metal lacks, and may then make it far too soft. In one test, on ten metals in which a third or more of the atoms were of those elements and had at least 1 μB, three bulk moduli were 24 to 43% below the measured ones, and the rest within 18%.", "The values leave out spin–orbit coupling.", "The remaining notes are on the crystal's structure and ground state.", "Pr is calculated as trivalent, with its 4f electrons held in the core, so their moment and levels are left out. Its PAW file is pslibrary's, regenerated with an added f projector that was set by agreement with VASP.", "The ground state's values with spin–orbit coupling are our DFT code's without it, plus the changes that VASP finds in r²SCAN, since our DFT code can't add it with our PAW files that hold 4f electrons in the core.", "r²SCAN can give a metal moments that are too large, or that the real one lacks, and can choose the wrong order.", "r²SCAN's large moments on Mn made several metals' volumes over 5% too large in our tests."], "values": {"log_moment_slope_with_log_volume": 0.38, "hydrostatic_bulk_modulus_GPa": 68.5}, "structure": {"cell": {"a": 4.642, "b": 7.534, "c": 15.182}, "sites": [["Pr", "2a", 0, 0, 0], ["Pr", "4j", 0.5, 0, 0.3742], ["Mn", "8l", 0, 0.3137, 0.3266], ["Sn", "4h", 0, 0.196, 0.5], ["Sn", "4i", 0, 0, 0.2177]], "relaxed_in": "r²SCAN", "starting_structure": "a calculated one from the Materials Project"}, "ground_state": {"method": "r²SCAN", "program": "our DFT code", "energy_above_hull_meV_per_atom": 0, "magnetic_order_without_4f_moments": "antiferromagnetic"}, "notes_on_the_results": {"notes": ["With 2% less and more volume (steps of 0.02 in ln V), and the shape and atoms relaxed, in the same magnetic order, the pressure changes by +1.43 and −1.31 GPa, which is a bulk modulus of 68.5 GPa. Each 1% of volume changes a by 0.26%, b by 0.41% and c by 0.32%.", "The integral of the spin density's size, which is 1.65 μB per atom, changes by −0.78% when squeezed and by +0.75% when stretched, so d ln m/d ln V is 0.38."]}, "run_times": {"this_property": ["Our DFT code, r²SCAN relaxation in a fixed cell, 6 runs (11 atoms, 432 k-points, spin-polarised): from 62 s (3 steps) to 2.3 min (4 steps) on 16 vCPUs (AMD EPYC), summing to 8.4 min."]}}